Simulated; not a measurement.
{"formula": "Ba3GdInS6", "space_group": "R-3c", "property": "surface energy and band edges", "of": {"face": "(1 0 -1 1)", "terminations": ["S, with BaGd at 0.42 Å beneath it as cut", "Ba, with S at 0.35 Å beneath it as cut"]}, "method": {"name": "r²SCAN+rVV10 on a slab", "program": "dft"}, "notes": ["The cut breaks 14.3 Ba–S (3.16 to 3.33 Å), 2.9 Gd–S (2.79 Å) and 1.4 In–S (2.63 Å) bonds per nm², for the two new faces together.", "The slab's two sides differ, so its energy and stress are their means, and any pair of numbers is in the order of the terminations.", "The slab is bare and stoichiometric. A learned potential (PET-OMat, with Tb for Gd) chose its cut.", "The remaining notes are on the crystal's structure and ground state.", "The gap in r²SCAN+rVV10 is typically 20 to 30% too narrow, by our tests.", "r²SCAN+rVV10 can choose the wrong magnetic order, or give one to a crystal that really has none."], "caution": "Some of these results are doubtful; see the notes after them.", "structure": {"cell": {"a": 12.107, "c": 13.84}, "sites": [["Ba", "18e", 0.3805, 0, 0.25], ["Gd", "6a", 0, 0, 0.25], ["In", "6b", 0, 0, 0], ["S", "36f", 0.0274, 0.1841, 0.3836]], "relaxed_in": "r²SCAN+rVV10", "starting_structure": "a measured one from the Crystallography Open Database", "slab": {"atoms": 66, "thickness_A": 25.1, "surface_cell": {"a": 8.38, "b": 8.38, "gamma": 92.6}}}, "values": {"mean_surface_energy_J_per_m2": null, "ionisation_energy_eV": null, "electron_affinity_eV": null}, "ground_state": {"method": "r²SCAN+rVV10", "program": "dft", "energy_above_hull_meV_per_atom": 0, "magnetic_order": "ferromagnetic", "kind_of_order_is_decided_in_this_method": false}, "notes_on_the_results": {"notes": ["As cut, the slab has an electric field inside, from a polar cut or from charge that passes between its sides, and it wasn't relaxed. Another termination of this face needn't have one. Such a field tilts a slab's levels, and makes its energy depend on its thickness. So its figures are unreliable, and none is given as a value.", "The remaining notes are on the crystal's structure and ground state.", "The magnetic order is undecided, since the lowest states are too close to rank with confidence."], "on_the_method": {"known_error": "None applies, since it gives no value."}}, "run_times": {"this_property": ["The learned potential PET-OMat, first guess at the structure, which DFT may not use (22 atoms): 10 s on 4 vCPUs (AMD EPYC).", "The learned potential PET-OMat, screening and relaxations of candidate slabs, 6 runs: from 10 s (at most 96 atoms) to 4.3 min (at most 96 atoms, 12 faces) on 16 vCPUs, summing to 12 min.", "r²SCAN+rVV10 relaxation in a fixed cell, 5 runs (spin-polarised, cell with vacuum): from 55 s (44 atoms, 4 k-points, 5 steps) to 3.8 min (88 atoms, 2 k-points, 12 steps) on 16 vCPUs (AMD EPYC), summing to 12 min.", "r²SCAN+rVV10 relaxation in a fixed cell, 3 runs (2 k-points, spin-polarised, cell with vacuum): from 2.7 min (132 atoms, 6 steps) to 4.4 min (198 atoms, 6 steps) on 32 vCPUs (AMD EPYC), summing to 11 min.", "r²SCAN+rVV10 single point, 22 runs (spin-polarised): from 9 s (22 atoms, 3×3×3 k-mesh) to 25 min (66 atoms, 49 k-points, cell with vacuum) on 16 vCPUs (AMD EPYC), summing to 87 min.", "r²SCAN+rVV10 single point, 2 runs (22 atoms, spin-polarised): 31 s (20 k-points) and 38 s (24 k-points) on 4 vCPUs (AMD EPYC).", "r²SCAN+rVV10 single point, 3 runs (spin-polarised, cell with vacuum): from 2.8 min (198 atoms, 2 k-points) to 30 min (110 atoms, 25 k-points) on 32 vCPUs, summing to 49 min.", "r²SCAN+rVV10 single point with band energies, 4 runs (spin-polarised): from 11 s (22 atoms, 3×3×3 k-mesh, bands at 1 k-point) to 19 min (198 atoms, 2 k-points, bands at 9 k-points, cell with vacuum) on 16 vCPUs (AMD EPYC), summing to 37 min.", "r²SCAN+rVV10 single point with band energies (198 atoms, 2 k-points, bands at 9 k-points, spin-polarised, cell with vacuum): 8.8 min on 32 vCPUs (AMD EPYC).", "HSE06 single point with band energies (22 atoms, 3×3×3 k-mesh, bands at 2 k-points, spin-polarised): 83 s on 16 vCPUs (AMD EPYC).", "HSE06 single point, 4 runs (spin-polarised, cell with vacuum): from 2.8 min (44 atoms, 4 k-points) to 8.6 min (132 atoms, 1 k-point) on 16 vCPUs (AMD EPYC), summing to 24 min.", "Together these used 83 vCPU-hours.", "These runs were for 8 cuts of its faces together."]}}